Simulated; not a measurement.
{"formula": "ScNi15Al4", "space_group": "P4/mmm", "property": "magnetic ground state among collinear orders", "method": {"name": "r²SCAN", "program": "dft", "known_error": "On metals of V to Ni other than oxides and halides in our tests, it told rightly whether a magnet has a net moment or is an antiferromagnet in 82 of 96, made strong magnets' net moments 14% too large on average, and gave moments to 13 of 22 that have no magnetic order. Its competing phases and elements may have used any of our builds. Put on one zero, their energies agreed within 0.13 meV per atom in nine of ten, but about one magnetic run in fifty ended in another state."}, "notes": ["The moments are spins alone, and a site's is that within a sphere whose radius is about 0.4 of its atom's shortest bond.", "A label such as Ni1 counts that element's sites, in the structure's order.", "Moments that are too large can reverse the polarisation's sign, as they do in iron.", "In our tests r²SCAN made most magnetic metals' net moments too large, a few by over half. A weak moment can be several times too large, and even a large one may not be real."], "caution": "Some of these results are doubtful; see the notes after them.", "structure": {"cell": {"a": 3.566, "c": 17.681}, "sites": [["Sc", "1a", 0, 0, 0], ["Ni", "1c", 0.5, 0.5, 0], ["Ni", "2e", 0, 0.5, 0.5], ["Ni", "2h", 0.5, 0.5, 0.2051], ["Ni", "2h", 0.5, 0.5, 0.4016], ["Ni", "4i", 0, 0.5, 0.108], ["Ni", "4i", 0, 0.5, 0.303], ["Al", "2g", 0, 0, 0.2053], ["Al", "2g", 0, 0, 0.4016]], "relaxed_in": "r²SCAN", "starting_structure": "a calculated one from the Alexandria database"}, "values": {"magnetic_order": "ferromagnetic", "kind_of_order_is_decided_in_this_method": false, "net_moment_μB_per_formula_unit": 4.13, "magnetisation_T": 0.21, "site_moments_μB": {"Sc": -0.08, "Ni1": 0.2, "Ni2": 0.35, "Ni3": 0.39, "Ni4": 0.36, "Ni5": 0.33, "Ni6": 0.35, "Al1": -0.03, "Al2": -0.03}, "spin_polarisation_at_fermi_level_percent": -65, "list_of_orders": [{"order": "parallel spins", "energy_meV_per_magnetic_atom": 0}, {"order": "spins opposed in none of the Ni3–Ni4 pairs at 3.48 Å and all of the Ni5–Ni5 pairs at 3.82 Å (0.3 μB on only 93% of the Ni)", "energy_meV_per_magnetic_atom": 2.6}, {"order": "spins opposed in all of the Ni3–Ni4 pairs at 3.48 Å and none of the Ni5–Ni5 pairs at 3.82 Å (0.4 μB on only 73% of the Ni)", "energy_meV_per_magnetic_atom": 9.2}]}, "ground_state": {"method": "r²SCAN", "program": "dft", "energy_above_hull_meV_per_atom": 8}, "notes_on_the_results": {"notes": ["By their coarse meshes of k-points, the list's energies can be several meV off.", "The polarisation is averaged over about 0.1 eV, and is negative since it favours the minority spin.", "The magnetic order is undecided, since the lowest states are too close to rank with confidence. One of them has opposed spins and no net moment, and the values are for another. DFT often gives a metal weak moments that the real one lacks, so this one's may not be real.", "This is the lowest state found from 46 collinear starts. The list's distances and energies, per Ni, are from rougher runs with fewer k-points, on the structure relaxed from parallel spins. With the full k-points, and relaxed only where that promised a gain, the best other state lies 2.7 meV per Ni higher. The list leaves out the state without moments, which lies at +25."]}}